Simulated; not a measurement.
{"series": "Adatoms on Co(0001) with Ru in a quarter of its top layer", "what_changes": "the adatom", "about": "These values are gathered from the members' own records, and the series may have further members that aren't given here. A pair of members is compared in the methods that have both. The methods disagree on it if two put it in opposite orders, each by more than any stated margin, and it's otherwise too close to tell if one is within that margin. Signs are counted likewise. A percentage is null where the mean size is within the margin. Agreement between methods doesn't show that they're right.", "quantities": [{"quantity": "barrier for hopping, in the easiest direction, in eV", "methods_and_checks": ["Plane-wave PAW in the DFT code. Sites and paths were searched on a learned potential that was corrected to each member's first method, and were converged in every semilocal one, while any hybrid's values are single points. A barrier for hopping is the highest saddle on the lowest route that was found from the adatom's lowest site to a copy of it, less that site's energy. On flat faces, mostly of metals, r²SCAN+rVV10's barriers have a median error of 26% against 87 measurements, which misses our mark of 20%. No strained, capped, alloyed or partly covered metal was among them."], "members": [{"member": "Co", "RPBE": 0.383, "r²SCAN+rVV10": 0.359}, {"member": "Cu", "RPBE": 0.132, "r²SCAN+rVV10": 0.198}, {"member": "Mo", "RPBE": 0.344, "r²SCAN+rVV10": 0.286}, {"member": "Ru", "RPBE": 0.374, "r²SCAN+rVV10": 0.538}], "agreement": {"margin": 0.02, "r²SCAN+rVV10 against RPBE": {"on_each_member's_sign": {"agree": 4, "disagree": 0}, "on_each_pair's_order": {"agree": 5, "disagree": 0, "too_close_to_tell": 1}, "mean_difference": 0.037, "mean_absolute_difference_as_percent_of_the_mean_size": 25.3, "mean_absolute_difference_in_changes_between_members_as_percent_of_their_mean_size": 96.6}}}, {"quantity": "adsorption energy, in eV", "methods_and_checks": ["Plane-wave PAW in the DFT code. Sites and paths were searched on a learned potential that was corrected to each member's first method, and were converged in every semilocal one, while any hybrid's values are single points. An adsorption energy is from the clean slab and the free atom, and is negative where the atom binds. Against 26 measured adsorption energies of metal atoms, nearly all on metals, r²SCAN+rVV10's median error is 26% (0.53 eV; always guessing the measured median gives 15%), and it binds too strongly in 21. That misses our mark of 10%."], "members": [{"member": "Co", "RPBE": -3.486, "r²SCAN+rVV10": -3.986}, {"member": "Cu", "RPBE": -2.596, "r²SCAN+rVV10": -3.426}, {"member": "Mo", "RPBE": -3.942, "r²SCAN+rVV10": -3.748}, {"member": "Ru", "RPBE": -4.284, "r²SCAN+rVV10": -5.075}], "agreement": {"margin": 0.02, "r²SCAN+rVV10 against RPBE": {"on_each_member's_sign": {"agree": 4, "disagree": 0}, "on_each_pair's_order": {"agree": 5, "disagree": 1}, "mean_difference": -0.482, "mean_absolute_difference_as_percent_of_the_mean_size": 16.2, "mean_absolute_difference_in_changes_between_members_as_percent_of_their_mean_size": 60.9}}}]}